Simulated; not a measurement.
{"formula": "Mg2Ni3Sn", "space_group": "R-3m", "property": "optical response and colour of a metal", "method": {"name": "r²SCAN", "program": "dft", "known_error": "In our tests on 21 metals, its reflectance near 633 nm missed the measured one by 4 percentage points in the median, but by 19 to 28 in copper, TiN and AuAl₂, and in an earlier test by 38 in VN."}, "notes": ["The spectrum is that of independent particles, without local fields or spin–orbit coupling. The free electrons' damping isn't calculated, but taken as 0.1 eV. The transitions between bands are smeared by 0.1 eV, and their lifetimes, which would smooth peaks and dips, are left out.", "A reflectance is a flat surface's at normal incidence, and the colour is that of its mirror reflection in daylight. They and ε are means over polarisations. The film is free-standing and has that mean ε, and the sunlight is AM1.5G. The sphere is far smaller than the wavelength, and a value for a range is a mean over photon energy. The dip is the lowest clear local minimum from 390 to 750 nm, and its place is only rough.", "The lowest plasmon is taken as the first energy at which ε₁ rises through zero with an ε₂ under 2, or under 5 if that zero is sharp. The strongest peak of energy loss can lie far higher. Over 8 eV ε₁ often grazes zero, so the plasmon can be many eV wide, and another zero could have counted. Its energy hasn't been tested against measurement."], "values": {"unscreened_plasma_energy_of_free_electrons_eV": 4.02, "least_unscreened_plasma_energy_over_polarisations_eV": 3.01, "polarisation_of_plasmon_and_onset": "along c", "lowest_plasmon_eV": 14.94, "interband_onset_eV": null, "reflectance_percent": {"450 nm": 49, "550 nm": 50, "633 nm": 59, "650 nm": 60}, "permittivity_at_633_nm": {"ε1": -7.1, "ε2": 14}, "dip_in_reflectance": {"wavelength_nm": 410, "reflectance_percent": 43}, "interband_ε2": {"0.5 eV": 79, "0.75 eV": 62, "1 eV": 53, "1.25 eV": 29, "1.5 eV": 20, "2 eV": 13, "3 eV": 9.1, "5 eV": 7.2}, "plasmonic_quality_−ε1/ε2_at_633_nm": 0.5, "colour_CIELAB": {"L*": 78, "a*": 3, "b*": 4, "C*": 6}, "sunlight_absorbed_by_an_opaque_piece_percent": 38, "daylight_through_a_10_nm_film_percent": 33, "width_of_hyperbolic_range_eV": 0.0, "absorption_of_a_small_sphere_in_water_um2_per_um3": {"400 to 700 nm": 21, "700 to 1350 nm": 5.0}, "mean_interband_ε2_from_800_to_2500_nm": 47}, "structure": {"cell": {"a": 5.086, "c": 12.048}, "sites": [["Mg", "6c", 0, 0, 0.3799], ["Ni", "9d", 0.5, 0, 0.5], ["Sn", "3a", 0, 0, 0]], "relaxed_in": "r²SCAN", "starting_structure": "a calculated one from the Alexandria database"}, "ground_state": {"method": "r²SCAN", "program": "dft", "energy_above_hull_meV_per_atom": 33, "magnetic_order": "none"}, "notes_on_the_results": {"notes": ["The free electrons' plasma energy is 4.02 eV (3.0 across c and 5.5 along c). The plasmon is given for light polarised along c, where the crystal conducts best. With the transitions between bands, the lowest plasmon lies at 14.94 eV, where that polarisation's ε₁ rises through zero and ε₂, with the free electrons' part, is 0.77.", "For light polarised along c, the ε₂ of the transitions between bands is already over 1 at 0.3 eV, the lowest energy that is looked at, so no onset is given. A clear window, in which it stays under 1 just above the plasmon, is looked for only where the plasmon lies under 5 eV.", "At 633 nm, by axis, ε is −4.7 + 13i across c and −12 + 17i along c. Depending on the polarisation, it reflects 55% across c and 68% along c, a contrast of 13 points.", "The absorption of a small sphere of it in water has no strong, clear peak between 0.5 and 5 eV, but rises to 72 μm² per μm³ by 5 eV. The sphere's plasmon needs ε₁ near −3.5 and a small ε₂.", "From 2.58 eV to 4.03 eV, ε₁ is negative for one polarisation and positive for another, and that is the widest of several such stretches. But to count as hyperbolic it has to be larger in size than ε₂ in both, and no such range is 0.05 eV wide. Within that stretch it comes nearest at 3.04 eV, where ε is 2.4 + 9.6i across c and −4.5 + 9.1i along c.", "The remaining notes are on the crystal's structure and ground state.", "Another structure of this formula, one from OQMD in space group P6_3/mmc, lies 26 meV per atom below the crystal."]}, "run_times": {"this_property": ["r²SCAN single point with independent-particle optics (6 atoms, 9×9×9 k-mesh, 88 bands, k·p interpolation between the k-points): 1.8 min on 4 vCPUs (Intel Xeon)."]}}